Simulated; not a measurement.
{"formula": "K3NaPa2Te6", "space_group": "C2/m", "property": "band gap", "method": {"name": "HSE06, without phonons or spin–orbit coupling", "program": "dft", "known_error": "We have no test on such magnets, and in our tests on four magnetic dioxides of actinides HSE06 missed the measured gap by 0.3 eV on average."}, "notes": ["Spin–orbit coupling, which is left out, splits the 5f bands of protactinium, and may change this gap markedly.", "HSE06 with spin–orbit coupling isn't set up here for magnets.", "Coordinates of k are in the reciprocal axes of the conventional cell.", "The remaining notes are on the crystal's structure and ground state.", "Few compounds of Pa have been made, so a missing competing phase is likelier than usual.", "A partly filled 5f shell has several states in r²SCAN, and a calculation can end in one that is up to 0.1 eV per atom above the lowest, with another gap and another ranking of the magnetic orders.", "Spin–orbit coupling, which is left out, splits the 5f bands of protactinium, and may change the band gap markedly.", "r²SCAN+rVV10 can choose the wrong magnetic order, or give one to a crystal that really has none."], "caution": "The crystal's structure or ground state is in some doubt; see the notes after the results.", "values": {"band_gap_eV": 2.5, "gap_type": "direct", "valence_top_at": "zone-boundary point k = (0, 1, 0)", "conduction_bottom_at": "zone-boundary point k = (0, 1, 0)", "least_direct_gap_eV": 2.5, "band_gap_with_spin_orbit_eV": null}, "structure": {"cell": {"a": 7.927, "b": 13.729, "c": 8.459, "beta": 108.14}, "sites": [["K", "2a", 0, 0, 0], ["K", "4g", 0, 0.3406, 0], ["Na", "2d", 0, 0.5, 0.5], ["Pa", "4h", 0, 0.1676, 0.5], ["Te", "4i", 0.2218, 0, 0.7121], ["Te", "8j", 0.2472, 0.325, 0.7156]], "relaxed_in": "r²SCAN+rVV10", "starting_structure": "a calculated one from the Alexandria database"}, "ground_state": {"method": "r²SCAN+rVV10", "program": "dft", "energy_above_hull_meV_per_atom": 0, "band_gap_eV": 0.92, "magnetic_order": "antiferromagnetic"}, "notes_on_the_results": {"notes": ["The valence bands are as high at a point near k = (0.33, 0.33, 0.33), to within 0.01 eV.", "The remaining notes are on the crystal's structure and ground state.", "The ground state's moments on protactinium are the spins alone, without the orbital moments that spin–orbit coupling brings. The real moments on protactinium, and their order, may be quite different, or they may vanish."]}, "run_times": {"this_property": ["HSE06 single point with band energies (12 atoms, 3×3×3 k-mesh, bands at 5 k-points, spin-polarised): 5.5 min on 16 vCPUs (AMD EPYC).", "HSE06 single point with band energies (12 atoms, 3×3×3 k-mesh, bands at 5 k-points, spin-polarised): 8.6 min on 32 vCPUs (Intel Xeon).", "PBEsol+U single point, 2 runs (12 atoms, 8 k-points, spin-polarised): 27 s to 4.1 min each on 4 vCPUs (Intel Xeon).", "PBEsol+U search for the lowest filling of the orbitals (12 atoms, 8 k-points, spin-polarised, light settings): 5.0 min on 4 vCPUs (Intel Xeon).", "Together these used 6.7 vCPU-hours."]}}